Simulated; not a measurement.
{"formula": "BaCu3Pd4O12", "space_group": "Im-3", "property": "electric field gradients and quadrupole couplings", "method": {"name": "r²SCAN+U (U = 3 eV on Cu)", "program": "dft", "known_error": "In our tests on 74 crystals, none a known magnet or with a U, 83 quadrupole couplings lay typically 10% from the measured ones, but small ones can be far off, and in four salts with nearly degenerate d orbitals Fe's Mössbauer splittings were mostly 1.6 to 3 times too large."}, "notes": ["The gradients are for atoms at rest. Vzz is the tensor's principal value of largest size. A coupling is the size of eQVzz/h, for the isotope's tabulated quadrupole moment Q (Stone, IAEA, INDC(NDS)-0833, 2021).", "The gradients are those of the magnetic state, whose order, uneven filling of the orbitals or slight distortion can give a site a gradient or an asymmetry that the structure's symmetry forbids. Where it makes a site's atoms differ, the largest is given. An NQR line leaves out the hyperfine field of that order, which would split it.", "The remaining notes are on the crystal's structure and ground state.", "r²SCAN+U can choose the wrong magnetic order, or give one to a crystal that really has none."], "caution": "Some of these results are doubtful; see the notes after them.", "structure": {"cell": {"a": 7.545}, "sites": [["Ba", "2a", 0, 0, 0], ["Cu", "6b", 0, 0.5, 0.5], ["Pd", "8c", 0.25, 0.25, 0.25], ["O", "24g", 0, 0.1796, 0.3176]], "relaxed_in": "r²SCAN+U (U = 3 eV on Cu)", "starting_structure": "a calculated one from the Alexandria database"}, "values": {"sites": {"Ba": {"Vzz_1e21_V_per_m2": 0.0}, "Cu": {"Vzz_1e21_V_per_m2": -9.4, "asymmetry": 0.02, "Vzz_axis": "along ⟨100⟩", "isotope": "63Cu", "quadrupole_coupling_size_MHz": 50.0, "highest_NQR_line_MHz": 25.0}, "Pd": {"Vzz_1e21_V_per_m2": null}, "O": {"Vzz_1e21_V_per_m2": -16.7, "asymmetry": 0.66, "isotope": "17O", "quadrupole_coupling_size_MHz": 10.3, "highest_NQR_line_MHz": 2.89}}}, "ground_state": {"method": "r²SCAN+U", "program": "dft", "energy_above_hull_meV_per_atom": 52, "magnetic_order": "ferromagnetic", "kind_of_order_is_decided_in_this_method": false}, "notes_on_the_results": {"notes": ["In 10²¹ V/m², Vzz comes out as −2.93 (asymmetry 0.00) at Pd. That isn't given as a value, since it's what is left of large parts that cancel, on which our codes have disagreed.", "Among the atoms of Cu, Vzz lies along 3 different directions.", "By Löwdin's projections, Cu's d orbitals hold 9.26 electrons, and dxy + dx²−y² − (dxz + dyz)/2 − dz² is −0.62, with z along the axis of Vzz. These counts move charge from anions to cations, so they compare only between sites with like neighbours, and to about 0.03 electron. A positive imbalance makes Vzz more positive, but uneven p orbitals, which aren't counted, often outweigh it.", "At O, a coarser mesh of k-points may change the gradient by up to a quarter, or by 0.04 × 10²¹ V/m² where it is small.", "The remaining notes are on the crystal's structure and ground state.", "The magnetic order is undecided, since the lowest states are too close to rank with confidence.", "The electrons with a U may settle in several states, and this is the lowest that a search found in this cell.", "The crystal comes out as a metal with its U, which suits insulators: a U favours moments, and an order of charges or orbitals that would open a gap can be missed."]}, "run_times": {"this_property": ["r²SCAN+U single point with electric field gradients, 2 runs (20 atoms, spin-polarised): 48 s (8×8×8 k-mesh) and 49 s (864 k-points) on 16 vCPUs (Intel Xeon).", "r²SCAN+U single point (20 atoms, 8×8×8 k-mesh, spin-polarised): 29 s on 16 vCPUs (Intel Xeon).", "Together these used 34 vCPU-minutes."]}}